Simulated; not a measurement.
{"formula": "Li6MoN4", "space_group": "P4_2/nmc", "property": "Seebeck coefficient against doping and temperature", "of": {"carriers": "electrons"}, "method": {"name": "Boltzmann equation at a constant relaxation time, on HSE06's bands with spin–orbit coupling, as our own script fitted them to its levels and r²SCAN's", "program": "The DFT code and BoltzTraP2 26.3.1", "known_error": "In our only tests with gaps over 1 eV in r²SCAN, on three oxides and TiCoSb, whose gaps reach 2.2 eV, it fell short of all 14 measured coefficients, typically by a third."}, "notes": ["BoltzTraP2 interpolated the bands from 100 k-points that symmetry leaves distinct, and misses further points near the edges by about 1 meV.", "Each mass is that of one parabolic band with as many electrons and the same conductivity or Seebeck coefficient.", "The values without an axis are for grains of all orientations side by side.", "While one sign of carrier conducts, the coefficient depends on how the relaxation time changes with energy, and not on its length. The second set of values has scattering in proportion to the density of states, which in doped crystals missed measurements by more, nearly always falling short, and sometimes had the wrong sign.", "Doping only moves the Fermi level in the static crystal's bands, which is crude at 10²¹ per cm³. Phonon drag and polarons are left out, and whether the crystal can be so doped or so heated isn't calculated.", "The remaining notes are on the crystal's structure and ground state.", "The gap in r²SCAN is typically 20 to 30% too narrow, by our tests."], "caution": "Some of these results are doubtful; see the notes after them.", "structure": {"origin_choice": 2, "cell": {"a": 6.632, "c": 4.881}, "sites": [["Li", "4d", 0.25, 0.25, 0.17], ["Li", "8f", 0.5363, 0.4637, 0.25], ["Mo", "2a", 0.75, 0.25, 0.75], ["N", "8g", 0.25, 0.5086, 0.4486]], "relaxed_in": "r²SCAN", "starting_structure": "a calculated one from the Materials Project"}, "values": {"net_doping_per_cm3": [1e+18, 1e+19, 1e+20, 1e+21], "seebeck_coefficient_microvolt_per_K": {"300 K": [-626, -428, -236, -82], "600 K": [-720, -522, -326, -148], "900 K": [-772, -574, -377, -188]}, "seebeck_coefficient_with_scattering_by_density_of_states_microvolt_per_K": {"300 K": [-572, -375, -186, -46], "600 K": [-662, -463, -268, -95], "900 K": [-713, -515, -318, -132]}, "seebeck_coefficient_by_axis_microvolt_per_K": {"a": {"300 K": [-631, -433, -241, -90], "600 K": [-727, -529, -333, -153], "900 K": [-776, -578, -380, -190]}, "c": {"300 K": [-613, -415, -221, -51], "600 K": [-695, -497, -300, -128], "900 K": [-756, -558, -362, -181]}}, "conductivity_over_relaxation_time_1e18_per_ohm_m_s": {"300 K": [0.015, 0.15, 1.5, 13], "600 K": [0.014, 0.14, 1.3, 12], "900 K": [0.012, 0.12, 1.2, 11]}, "conductivity_over_relaxation_time_by_axis_1e18_per_ohm_m_s": {"a": {"300 K": [0.017, 0.17, 1.7, 16], "600 K": [0.016, 0.16, 1.6, 15], "900 K": [0.014, 0.14, 1.4, 13]}, "c": {"300 K": [0.012, 0.12, 1.1, 7.8], "600 K": [0.0089, 0.089, 0.86, 6.8], "900 K": [0.0071, 0.07, 0.69, 6.0]}}, "fermi_level_above_the_conduction_band_bottom_eV": {"300 K": [-0.12, -0.06, 0.0, 0.11], "600 K": [-0.31, -0.19, -0.06, 0.09], "900 K": [-0.51, -0.33, -0.15, 0.05]}, "conductivity_mass_in_electron_masses": {"300 K": [1.9, 1.9, 1.9, 2.1], "600 K": [2.1, 2.1, 2.1, 2.3], "900 K": [2.4, 2.4, 2.4, 2.6]}, "seebeck_mass_in_electron_masses": {"300 K": [2.8, 2.8, 2.8, 2.9], "600 K": [2.9, 2.9, 2.9, 3.0], "900 K": [2.9, 2.9, 2.9, 2.9]}, "highest_power_factor_over_relaxation_time_1e10_W_per_m_K2_s": {"300 K": 10, "600 K": 27, "900 K": 39}, "doping_at_that_power_factor_per_cm3": {"300 K": 4e+20, "600 K": 1e+21, "900 K": 1e+21}, "seebeck_coefficient_at_that_power_factor_microvolt_per_K": {"300 K": -141, "600 K": -148, "900 K": -188}, "gap_of_these_bands_eV": 3.84}, "ground_state": {"method": "r²SCAN", "program": "dft", "energy_above_hull_meV_per_atom": 0, "magnetic_order": "none"}, "notes_on_the_results": {"notes": ["The bands are r²SCAN's, corrected by a fit to HSE06's own levels at 46 k-points. Near the edges the fit misses a point that is left out of it by about 3 meV, on average.", "The bands have a gap of 3.84 eV, against a gap of 3.10 eV in r²SCAN with spin–orbit coupling.", "Within 0.3 eV of their bottom, the conduction bands have minima at a point near k = (0, 0, 0.28) (2 valleys) and at M (one valley, shared by 2 bands, 0.23 eV higher). Here k is in the reciprocal axes of the conventional cell. Valleys with a barrier of under 15 meV between them count as one.", "The highest power factor is sought among the dopings of 10¹⁷ to 10²¹ per cm³ that give the coefficient the carriers' own sign, and leave the Fermi level within 0.5 eV of the gap. At 600 and 900 K it is still rising at one of those limits."]}, "run_times": {"this_property": ["r²SCAN+SOC single point with band energies, 5 runs (22 atoms, 48 k-points): from 5 s (bands at 12 k-points) to 21 s (bands at 86 k-points) on 16 vCPUs, summing to 54 s.", "Gaussian-process model of a hybrid's correction to the bands, 3 runs: 1 s each on 4 vCPUs (AMD EPYC), summing to 3 s.", "HSE06+SOC single point with band energies, 2 runs (22 atoms, 16 k-points, light settings): 63 s (bands at 17 k-points) and 89 s (bands at 22 k-points) on 16 vCPUs (AMD EPYC).", "BoltzTraP2, band interpolation and Boltzmann transport (22 atoms, 14 bands, 100 irreducible k-points): 4 s on 4 vCPUs (AMD EPYC).", "BoltzTraP2, band interpolation and search for valleys (22 atoms, 14 bands, 100 irreducible k-points): 2 s on 4 vCPUs (AMD EPYC).", "Together these used 56 vCPU-minutes."]}}